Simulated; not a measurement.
{"formula": "Cu2CrSe4", "space_group": "P-42m", "property": "electronic permittivity and Born charges", "method": {"name": "HSE06 perturbation theory, with the ions held, on the structure from r²SCAN+rVV10", "program": "dft", "known_error": "In our tests of HSE06 on 19 crystals without moments, the electronic permittivity was typically 2% from the measured one, and at worst 35% too low."}, "notes": ["The structure's stability wasn't tested in HSE06.", "The remaining notes are on the crystal's structure and ground state.", "r²SCAN+rVV10 puts Cu's and Ag's filled d levels too high, so such a compound's gap is typically 0.6 to 1.1 eV too narrow, and can close."], "caution": "Some of these results are doubtful; see the notes after them.", "values": {"electronic_permittivity": null, "refractive_index": null, "principal_refractive_indices": null, "birefringence": null, "reflectance_below_the_gap": null, "electronic_polarisability_Å3_per_formula_unit": null, "electronic_permittivity_tensor": null, "born_charges_e": null}, "structure": {"cell": {"a": 5.37, "c": 5.41}, "sites": [["Cu", "2e", 0.5, 0, 0], ["Cr", "1a", 0, 0, 0], ["Se", "4n", 0.2342, 0.2342, 0.258]], "relaxed_in": "r²SCAN+rVV10", "starting_structure": "a calculated one, made by putting other elements into a structure from the Materials Project or the Crystallography Open Database and relaxing it with the learned potential PET-OMat"}, "ground_state": {"method": "r²SCAN+rVV10", "program": "dft", "energy_above_hull_meV_per_atom": 152, "magnetic_order": "none"}, "notes_on_the_results": {"notes": ["The numbers that follow are only as calculated, and are too unsure to count as results. The response to a field didn't converge with the k-points of our usual mesh, and no finer one was run.", "Electronic permittivity ε∞, with the ions held: 8.24 in the plane of a and b and 6.44 along c, with a mean of 7.64. Well below the gap and above the vibrations, the mean gives a refractive index of 2.765, and the birefringence is 0.333, with the lower index for a field along c.", "Born charges in e, as means over directions: Cu −0.06 (principal values −0.35, +0.08 and +0.10), Cr +1.40 (principal values +0.99, +1.61 and +1.61), Se −0.32 (principal values −2.10, +0.41 and +0.73).", "Where the gap without exact exchange is narrow or closed, as it is here, HSE06's electronic permittivity can be far off.", "The remaining notes are on the crystal's structure and ground state.", "Another structure of this formula, one built by analogy with a form of Cu₂WSe₄, in space group I-42m, lies 8 meV per atom below the crystal."]}, "run_times": {"this_property": ["HSE06 single point (7 atoms, 48 k-points): 16 s on 16 vCPUs (Intel Xeon).", "HSE06 DFPT permittivity and Born charges with their ground state (7 atoms, 48 k-points): 10 min on 16 vCPUs (Intel Xeon).", "Together these used 2.8 vCPU-hours."]}}